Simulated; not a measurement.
{"material": "amorphous Al₀.₉Nd₀.₁O₁.₀₉N₀.₂₇ on SiGe", "family": "amorphous insulators on silicon, germanium and other cubic channels", "design": {"channel": "SiGe", "host": "Al", "guest": "Nd", "share": 0.1, "nitrogen": 0.2}, "what": "one periodic stack of amorphous Al₀.₉Nd₀.₁O₁.₀₉N₀.₂₇ and SiGe(001), with two interfaces", "formula": "Al55Nd6Ge44N19O79Si44", "method": "A stack is periodic, with two abrupt interfaces on SiGe(001), and has no native oxide, interlayer, hydrogen or fixed charge. The insulator has just enough extra anions to take the electrons of the faces' cut bonds. The channel is an unstrained, ordered cell of eight atoms, and not a random alloy. The insulator was melted and quenched between the faces by the learned potential PET-MAD, with every mass set to 25 u, under restraints that keep the channel whole, its back bonds free of anions, the anions apart and the film unpolarised. Then r²SCAN relaxed it for up to about eight steps at one k-point, with the channel's inner planes held, and lined up the two sides by the potentials at their atoms. The insulator's edges are medians over 6 cells of the glass alone, which PET-MAD quenched and r²SCAN relaxed. They are from PBE0 with 1/ε∞ of exact exchange, in one snapshot of PET-MAD's zero-point and 300 K vibrations. The channel's edges are HSE06's at r²SCAN's lattice, with the valence edge raised as spin–orbit coupling raises r²SCAN's. The code is our DFT code, but for the channel's lattice and spin–orbit shift and the glass's ε∞, which are VASP's.", "check_against_measurements": {"summary": "This method failed its check, against internal photoemission from one group on 12 channels and photoemission from seven groups on silicon. Between channels, a change in the insulator's conduction edge over the channel's valence edge was 0.68 eV off (root mean square), where 0.5 was allowed and predicting no change gives 0.70. A change of insulator was 0.69 eV off for electrons, against 0.64, and 0.87 for holes, against 0.92. Without silica, both were about twice as far off as predicting no change. Against internal photoemission, the conduction edges of insulators other than silica lay 0.5 eV too low on silicon, on average, and 0.5 eV too high on germanium. Barriers for holes were 0.7 eV too high on average, and Al₂O₃'s and HfO₂'s on silicon 0.9 to 2.3 eV too high. Nine of the alloy channels weren't compared, SiGe among them. The channel's gap, which the barrier for electrons subtracts, is unchecked, as are the density, the permittivity and the bonds.", "properties": {}}, "known_limit": "Where our DFT code holds a lanthanide's 4f shell in the core, it uses pslibrary's PAW files with an added f projector. That projector was set by agreement with VASP, so a repeat in VASP isn't wholly independent.", "caveats": ["The potential feels no long-range field, and it sets where the ions near the interface end up, and so the interface's dipole. Melting eight pairs again in r²SCAN moved their mean barriers by up to 0.7 eV, and the standard errors leave that out.", "A stack has a gap if r²SCAN gives it over 0.3 eV at its one k-point. The others are averaged in, and the mean is unsound if they are the majority.", "The learned potential treated Nd as La. DFT has Nd with its 4f shell in the core, so the edges leave out any 4f levels.", "By our own rule, a cell is partly crystallised if its cations' strongest Bragg peak is over half a perfect crystal's. Glassy ones have 0.15 to 0.4 of it, and some lie between.", "The hybrid's gaps of these glasses can miss those of real films by about 2 eV either way. Silica's is 9.9 eV against a measured 8.9 (Afanas'ev and Stesmans, 2000)."], "this_stack": {"electron_barrier_ev": 2.776, "hole_barrier_ev": 2.086, "r2scan_gap_at_one_k_point_ev": 0.762}, "mean_of_all_stacks": {"electron_barrier_ev": 2.13, "hole_barrier_ev": 2.737, "percent_with_a_gap": 70.0}, "partly_crystallised": false, "strongest_bragg_peak_of_the_cations": 0.146, "mean_atom_of_the_channel_faces": {"bonds_to_insulator_anions": 1.875, "bonds_to_insulator_cations": 0.312, "bonds_along_the_face": 0.0, "share_with_under_four_bonds": 0.188}, "largest_force_left_ev_angstrom": 0.502, "quench_ps": 13.8, "structure_from_learned_potential": {"lattice_angstrom": [[11.106, 0.0, 0.0], [0.0, 11.106, 0.0], [0.0, 0.0, 32.47]], "sites_fractional": [["Si", 0.0139, 0.0104, 0.4318], ["Ge", 0.2685, 0.2703, 0.4361], ["Si", 0.0315, 0.5154, 0.4278], ["Ge", 0.2383, 0.7292, 0.4241], ["Si", 0.5132, 0.0159, 0.432], ["Ge", 0.7378, 0.235, 0.4302], ["Si", 0.4899, 0.4905, 0.4221], ["Ge", 0.6613, 0.7209, 0.4414], ["Si", 0.131, 0.3687, 0.3872], ["Ge", 0.3797, 0.1341, 0.389], ["Si", 0.1236, 0.8811, 0.3866], ["Ge", 0.3757, 0.6195, 0.3801], ["Si", 0.6222, 0.3722, 0.3839], ["Ge", 0.885, 0.1223, 0.3871], ["Si", 0.6067, 0.8717, 0.389], ["Ge", 0.8868, 0.6248, 0.3893], ["Si", 0.0042, 0.2508, 0.3435], ["Ge", 0.2524, 0.004, 0.3445], ["Si", 0.0033, 0.7538, 0.3436], ["Ge", 0.2413, 0.4953, 0.3408], ["Si", 0.5034, 0.2468, 0.3419], ["Ge", 0.7459, 0.996, 0.3456], ["Si", 0.5009, 0.75, 0.3416], ["Ge", 0.7519, 0.5031, 0.3443], ["Si", 0.1223, 0.125, 0.2993], ["Ge", 0.3778, 0.375, 0.2993], ["Si", 0.1223, 0.625, 0.2993], ["Ge", 0.3778, 0.875, 0.2993], ["Si", 0.6223, 0.125, 0.2993], ["Ge", 0.8778, 0.375, 0.2993], ["Si", 0.6223, 0.625, 0.2993], ["Ge", 0.8778, 0.875, 0.2993], ["Si", 0.0027, 0.0, 0.2565], ["Ge", 0.2472, 0.25, 0.2565], ["Si", 0.0027, 0.5, 0.2565], ["Ge", 0.2472, 0.75, 0.2565], ["Si", 0.5027, 0.0, 0.2565], ["Ge", 0.7472, 0.25, 0.2565], ["Si", 0.5027, 0.5, 0.2565], ["Ge", 0.7472, 0.75, 0.2565], ["Si", 0.1223, 0.375, 0.2138], ["Ge", 0.3778, 0.125, 0.2138], ["Si", 0.1223, 0.875, 0.2138], ["Ge", 0.3778, 0.625, 0.2138], ["Si", 0.6223, 0.375, 0.2138], ["Ge", 0.8778, 0.125, 0.2138], ["Si", 0.6223, 0.875, 0.2138], ["Ge", 0.8778, 0.625, 0.2138], ["Si", 0.0027, 0.25, 0.171], ["Ge", 0.2472, 0.0, 0.171], ["Si", 0.0027, 0.75, 0.171], ["Ge", 0.2472, 0.5, 0.171], ["Si", 0.5027, 0.25, 0.171], ["Ge", 0.7472, 0.0, 0.171], ["Si", 0.5027, 0.75, 0.171], ["Ge", 0.7472, 0.5, 0.171], ["Si", 0.1223, 0.125, 0.1283], ["Ge", 0.3778, 0.375, 0.1283], ["Si", 0.1223, 0.625, 0.1283], ["Ge", 0.3778, 0.875, 0.1283], ["Si", 0.6223, 0.125, 0.1283], ["Ge", 0.8778, 0.375, 0.1283], ["Si", 0.6223, 0.625, 0.1283], ["Ge", 0.8778, 0.875, 0.1283], ["Si", 0.0062, 0.0021, 0.0851], ["Ge", 0.2508, 0.2467, 0.0845], ["Si", 0.0054, 0.5023, 0.0876], ["Ge", 0.2494, 0.7468, 0.0839], ["Si", 0.5024, 0.0039, 0.0846], ["Ge", 0.7505, 0.2501, 0.0836], ["Si", 0.5048, 0.5015, 0.0852], ["Ge", 0.7462, 0.7492, 0.0857], ["Si", 0.1259, 0.3801, 0.0455], ["Ge", 0.3942, 0.1414, 0.0394], ["Si", 0.1327, 0.8839, 0.0422], ["Ge", 0.3923, 0.6304, 0.0401], ["Si", 0.633, 0.3901, 0.0422], ["Ge", 0.8951, 0.1346, 0.0411], ["Si", 0.6235, 0.8775, 0.0432], ["Ge", 0.8896, 0.6326, 0.046], ["Si", 0.9956, 0.2862, 0.9994], ["Ge", 0.2844, 0.9864, 0.9995], ["Si", 0.9863, 0.7794, 0.0051], ["Ge", 0.2532, 0.502, 0.0014], ["Si", 0.5282, 0.2666, 0.9968], ["Ge", 0.7718, 0.9893, 0.0041], ["Si", 0.4983, 0.7713, 0.9968], ["Ge", 0.7874, 0.4961, 0.9998], ["O", 0.5285, 0.8777, 0.5576], ["O", 0.3125, 0.3537, 0.6684], ["N", 0.3754, 0.0209, 0.6948], ["Nd", 0.4067, 0.3152, 0.52], ["Al", 0.9, 0.6661, 0.9243], ["Al", 0.4598, 0.9903, 0.5279], ["O", 0.0021, 0.0227, 0.5402], ["O", 0.1694, 0.4415, 0.872], ["O", 0.9863, 0.2748, 0.5256], ["N", 0.1759, 0.02, 0.6172], ["O", 0.3662, 0.2402, 0.5914], ["O", 0.662, 0.7322, 0.5011], ["Al", 0.9835, 0.5819, 0.7664], ["Al", 0.0261, 0.5108, 0.8611], ["O", 0.0809, 0.2632, 0.9607], ["Nd", 0.9082, 0.1197, 0.8508], ["Al", 0.263, 0.3444, 0.7206], ["O", 0.8796, 0.8696, 0.9916], ["O", 0.9153, 0.6678, 0.608], ["O", 0.5418, 0.1925, 0.6476], ["O", 0.7537, 0.9683, 0.5208], ["Nd", 0.6701, 0.9126, 0.803], ["Al", 0.5185, 0.0573, 0.6727], ["O", 0.076, 0.0756, 0.8011], ["Al", 0.2449, 0.8917, 0.5866], ["Nd", 0.7497, 0.2726, 0.6341], ["N", 0.9717, 0.4872, 0.4773], ["N", 0.8763, 0.3656, 0.9844], ["N", 0.8347, 0.2494, 0.7022], ["Al", 0.2015, 0.4887, 0.5689], ["O", 0.914, 0.8947, 0.8171], ["O", 0.0222, 0.7143, 0.9605], ["O", 0.7435, 0.4967, 0.6462], ["O", 0.001, 0.8004, 0.706], ["O", 0.3525, 0.8108, 0.6145], ["Al", 0.3291, 0.6602, 0.6351], ["Al", 0.8656, 0.3868, 0.5175], ["N", 0.4365, 0.4002, 0.8706], ["O", 0.7768, 0.7634, 0.9131], ["O", 0.3736, 0.7119, 0.7522], ["O", 0.2698, 0.2555, 0.9164], ["O", 0.9748, 0.4361, 0.6509], ["Al", 0.8739, 0.5139, 0.6171], ["Al", 0.663, 0.6447, 0.9221], ["Al", 0.4974, 0.433, 0.7508], ["N", 0.389, 0.8669, 0.9806], ["O", 0.0759, 0.177, 0.886], ["Al", 0.2693, 0.6024, 0.7683], ["Al", 0.1434, 0.6652, 0.924], ["O", 0.4171, 0.9106, 0.8846], ["O", 0.2917, 0.0817, 0.8551], ["Nd", 0.7485, 0.4603, 0.7712], ["O", 0.5648, 0.7025, 0.9595], ["Al", 0.9108, 0.9169, 0.5138], ["O", 0.2006, 0.1875, 0.5379], ["N", 0.3097, 0.6225, 0.8245], ["O", 0.4769, 0.8002, 0.8238], ["N", 0.0204, 0.6664, 0.8833], ["N", 0.5189, 0.4849, 0.5387], ["Al", 0.6158, 0.5653, 0.5059], ["Al", 0.8549, 0.7661, 0.7212], ["O", 0.6517, 0.0618, 0.7039], ["O", 0.924, 0.4772, 0.7329], ["Al", 0.3816, 0.8666, 0.7319], ["O", 0.5464, 0.8628, 0.7376], ["Al", 0.015, 0.8337, 0.8546], ["O", 0.1782, 0.8617, 0.8407], ["O", 0.1257, 0.6365, 0.75], ["O", 0.3332, 0.465, 0.7486], ["Al", 0.4654, 0.667, 0.7966], ["Al", 0.9986, 0.3063, 0.5816], ["O", 0.3241, 0.5531, 0.5923], ["Al", 0.5726, 0.4623, 0.8476], ["O", 0.7263, 0.0157, 0.8759], ["N", 0.1923, 0.6034, 0.6617], ["Nd", 0.9684, 0.0195, 0.7448], ["O", 0.9069, 0.9179, 0.6131], ["N", 0.5072, 0.6497, 0.6314], ["O", 0.5098, 0.1548, 0.9029], ["O", 0.1363, 0.3804, 0.6007], ["O", 0.9596, 0.9288, 0.8955], ["N", 0.1436, 0.6135, 0.4477], ["O", 0.5727, 0.9169, 0.6512], ["O", 0.1929, 0.5405, 0.9534], ["Al", 0.4837, 0.5303, 0.5898], ["O", 0.6978, 0.7823, 0.5916], ["Al", 0.4226, 0.2956, 0.912], ["Al", 0.9545, 0.3626, 0.6997], ["Al", 0.1353, 0.7152, 0.6988], ["O", 0.27, 0.7464, 0.9066], ["O", 0.7616, 0.2493, 0.4883], ["Al", 0.2629, 0.126, 0.5817], ["O", 0.6351, 0.1014, 0.448], ["O", 0.5797, 0.504, 0.7115], ["O", 0.2963, 0.2304, 0.7533], ["N", 0.8641, 0.4007, 0.5761], ["N", 0.7875, 0.5438, 0.943], ["Al", 0.4505, 0.056, 0.8638], ["Al", 0.6219, 0.2158, 0.8051], ["O", 0.1423, 0.0569, 0.7094], ["O", 0.1145, 0.3585, 0.7035], ["O", 0.7761, 0.243, 0.9098], ["N", 0.5521, 0.5307, 0.7947], ["Al", 0.7069, 0.1881, 0.732], ["O", 0.302, 0.9677, 0.7723], ["Al", 0.3119, 0.4846, 0.8544], ["N", 0.5714, 0.5846, 0.4514], ["O", 0.0879, 0.1069, 0.4596], ["Al", 0.2092, 0.0033, 0.8153], ["O", 0.9132, 0.7542, 0.5238], ["O", 0.4607, 0.9591, 0.4742], ["Al", 0.2127, 0.1148, 0.9019], ["O", 0.3261, 0.9959, 0.5551], ["O", 0.7856, 0.8998, 0.7394], ["Al", 0.4279, 0.2976, 0.6368], ["O", 0.9315, 0.9298, 0.4615], ["O", 0.7615, 0.7769, 0.6761], ["Al", 0.3378, 0.8762, 0.9282], ["Al", 0.6673, 0.1336, 0.9234], ["Al", 0.072, 0.1479, 0.5121], ["O", 0.955, 0.1758, 0.6083], ["O", 0.2402, 0.0021, 0.941], ["Al", 0.84, 0.3764, 0.9286], ["Al", 0.1466, 0.4415, 0.655], ["Al", 0.1145, 0.3208, 0.9097], ["O", 0.6211, 0.1755, 0.9759], ["O", 0.9713, 0.5024, 0.8123], ["Al", 0.8219, 0.7936, 0.6253], ["N", 0.5911, 0.2902, 0.7553], ["O", 0.7679, 0.5205, 0.5092], ["O", 0.6761, 0.3415, 0.8338], ["O", 0.1263, 0.8122, 0.5689], ["O", 0.2372, 0.444, 0.5187], ["Al", 0.869, 0.6271, 0.4876], ["O", 0.5289, 0.4163, 0.6262], ["N", 0.8199, 0.6859, 0.4374], ["Al", 0.2838, 0.0889, 0.7359], ["O", 0.0857, 0.5829, 0.5483], ["O", 0.2463, 0.8309, 0.6958], ["O", 0.4072, 0.3902, 0.4461], ["Al", 0.3279, 0.7812, 0.8512], ["O", 0.9689, 0.404, 0.898], ["Al", 0.661, 0.896, 0.7008], ["Al", 0.0087, 0.028, 0.599], ["Al", 0.0124, 0.7124, 0.5668], ["Al", 0.6735, 0.8373, 0.5418], ["Al", 0.2277, 0.9788, 0.671], ["Al", 0.5301, 0.8096, 0.6126], ["Al", 0.8073, 0.9187, 0.9097], ["Al", 0.5964, 0.5341, 0.6602], ["O", 0.8507, 0.6702, 0.7631], ["O", 0.7408, 0.0038, 0.9502], ["O", 0.5473, 0.1254, 0.5281], ["O", 0.6221, 0.5835, 0.8768], ["O", 0.454, 0.3442, 0.9633], ["O", 0.5419, 0.0847, 0.8214], ["Al", 0.1242, 0.5331, 0.4973], ["O", 0.7571, 0.1299, 0.7844], ["Al", 0.6839, 0.1091, 0.5027]]}, "structure_after_r2scan": {"lattice_angstrom": [[11.106, 0.0, 0.0], [0.0, 11.106, 0.0], [0.0, 0.0, 32.47]], "sites_fractional": [["Si", 0.008, 0.0062, 0.4304], ["Ge", 0.2717, 0.2663, 0.4376], ["Si", 0.0249, 0.5087, 0.4267], ["Ge", 0.2248, 0.7126, 0.4168], ["Si", 0.51, 0.011, 0.4289], ["Ge", 0.7316, 0.2305, 0.4273], ["Si", 0.4904, 0.4836, 0.4222], ["Ge", 0.6586, 0.718, 0.4403], ["Si", 0.1303, 0.363, 0.3883], ["Ge", 0.3774, 0.1326, 0.3881], ["Si", 0.1211, 0.8791, 0.3858], ["Ge", 0.3794, 0.6135, 0.3794], ["Si", 0.6201, 0.3687, 0.3826], ["Ge", 0.8835, 0.1223, 0.3858], ["Si", 0.6063, 0.8676, 0.3876], ["Ge", 0.8834, 0.6213, 0.3885], ["Si", 0.004, 0.251, 0.3427], ["Ge", 0.2516, 0.0024, 0.3437], ["Si", 0.0001, 0.7502, 0.343], ["Ge", 0.236, 0.4913, 0.3408], ["Si", 0.5007, 0.2439, 0.3412], ["Ge", 0.7442, 0.9944, 0.3448], ["Si", 0.499, 0.7481, 0.3405], ["Ge", 0.7499, 0.5008, 0.3435], ["Si", 0.1223, 0.125, 0.2993], ["Ge", 0.3778, 0.375, 0.2993], ["Si", 0.1223, 0.625, 0.2993], ["Ge", 0.3778, 0.875, 0.2993], ["Si", 0.6223, 0.125, 0.2993], ["Ge", 0.8778, 0.375, 0.2993], ["Si", 0.6223, 0.625, 0.2993], ["Ge", 0.8778, 0.875, 0.2993], ["Si", 0.0027, 0.0, 0.2565], ["Ge", 0.2472, 0.25, 0.2565], ["Si", 0.0027, 0.5, 0.2565], ["Ge", 0.2472, 0.75, 0.2565], ["Si", 0.5027, 0.0, 0.2565], ["Ge", 0.7472, 0.25, 0.2565], ["Si", 0.5027, 0.5, 0.2565], ["Ge", 0.7472, 0.75, 0.2565], ["Si", 0.1223, 0.375, 0.2138], ["Ge", 0.3778, 0.125, 0.2138], ["Si", 0.1223, 0.875, 0.2138], ["Ge", 0.3778, 0.625, 0.2138], ["Si", 0.6223, 0.375, 0.2138], ["Ge", 0.8778, 0.125, 0.2138], ["Si", 0.6223, 0.875, 0.2138], ["Ge", 0.8778, 0.625, 0.2138], ["Si", 0.0027, 0.25, 0.171], ["Ge", 0.2472, 0.0, 0.171], ["Si", 0.0027, 0.75, 0.171], ["Ge", 0.2472, 0.5, 0.171], ["Si", 0.5027, 0.25, 0.171], ["Ge", 0.7472, 0.0, 0.171], ["Si", 0.5027, 0.75, 0.171], ["Ge", 0.7472, 0.5, 0.171], ["Si", 0.1223, 0.125, 0.1283], ["Ge", 0.3778, 0.375, 0.1283], ["Si", 0.1223, 0.625, 0.1283], ["Ge", 0.3778, 0.875, 0.1283], ["Si", 0.6223, 0.125, 0.1283], ["Ge", 0.8778, 0.375, 0.1283], ["Si", 0.6223, 0.625, 0.1283], ["Ge", 0.8778, 0.875, 0.1283], ["Si", 0.0034, 0.0032, 0.0849], ["Ge", 0.2494, 0.2474, 0.0844], ["Si", 0.0037, 0.5036, 0.0873], ["Ge", 0.248, 0.7476, 0.0839], ["Si", 0.4994, 0.0046, 0.0841], ["Ge", 0.7491, 0.2513, 0.083], ["Si", 0.5039, 0.5008, 0.085], ["Ge", 0.743, 0.7514, 0.0859], ["Si", 0.1194, 0.3764, 0.0449], ["Ge", 0.3883, 0.1396, 0.0378], ["Si", 0.1292, 0.8831, 0.0419], ["Ge", 0.3911, 0.6307, 0.04], ["Si", 0.6276, 0.3872, 0.0407], ["Ge", 0.891, 0.1336, 0.0395], ["Si", 0.6184, 0.8768, 0.0422], ["Ge", 0.8827, 0.6303, 0.046], ["Si", 0.9898, 0.2854, 0.9975], ["Ge", 0.2781, 0.9849, 0.9977], ["Si", 0.9802, 0.7784, 0.0065], ["Ge", 0.2463, 0.5049, 0.003], ["Si", 0.5203, 0.2637, 0.9946], ["Ge", 0.7661, 0.9879, 0.0032], ["Si", 0.492, 0.7713, 0.9955], ["Ge", 0.7818, 0.4924, 0.9994], ["O", 0.5179, 0.8823, 0.5553], ["O", 0.3492, 0.3172, 0.6757], ["N", 0.3727, 0.0214, 0.693], ["Nd", 0.4036, 0.3194, 0.5209], ["Al", 0.892, 0.6655, 0.9261], ["Al", 0.4495, 0.993, 0.5248], ["O", 0.9947, 0.0138, 0.537], ["O", 0.1614, 0.4451, 0.8721], ["O", 0.9662, 0.2632, 0.5193], ["N", 0.171, 0.0133, 0.6149], ["O", 0.3612, 0.2368, 0.5894], ["O", 0.6558, 0.7326, 0.4995], ["Al", 0.9812, 0.5642, 0.7632], ["Al", 0.0179, 0.5159, 0.862], ["O", 0.0737, 0.264, 0.9585], ["Nd", 0.8995, 0.1007, 0.8476], ["Al", 0.2609, 0.3344, 0.7185], ["O", 0.8742, 0.8681, 0.9926], ["O", 0.9048, 0.6595, 0.6045], ["O", 0.5572, 0.1795, 0.6399], ["O", 0.7437, 0.9686, 0.5185], ["Nd", 0.6632, 0.9153, 0.8008], ["Al", 0.5178, 0.0542, 0.6703], ["O", 0.0519, 0.0566, 0.7968], ["Al", 0.24, 0.8907, 0.5822], ["Nd", 0.7588, 0.2633, 0.632], ["N", 0.9667, 0.4827, 0.476], ["N", 0.8674, 0.3611, 0.9833], ["N", 0.8463, 0.2188, 0.6993], ["Al", 0.1917, 0.4881, 0.5684], ["O", 0.8782, 0.8778, 0.8234], ["O", 0.0162, 0.7124, 0.9622], ["O", 0.7299, 0.4857, 0.6413], ["O", 0.001, 0.8087, 0.7028], ["O", 0.3479, 0.8107, 0.6102], ["Al", 0.321, 0.6613, 0.6319], ["Al", 0.8574, 0.3839, 0.5163], ["N", 0.4292, 0.4002, 0.8691], ["O", 0.7695, 0.7625, 0.9142], ["O", 0.3654, 0.7083, 0.7498], ["O", 0.2593, 0.251, 0.9124], ["O", 0.9524, 0.4423, 0.6549], ["Al", 0.8622, 0.5063, 0.6143], ["Al", 0.656, 0.6427, 0.9211], ["Al", 0.4917, 0.4303, 0.7472], ["N", 0.383, 0.8667, 0.9789], ["O", 0.0638, 0.1747, 0.8824], ["Al", 0.2631, 0.5968, 0.766], ["Al", 0.1366, 0.6678, 0.9248], ["O", 0.4055, 0.9113, 0.8817], ["O", 0.2768, 0.0763, 0.8508], ["Nd", 0.7355, 0.4641, 0.7686], ["O", 0.556, 0.7016, 0.958], ["Al", 0.8998, 0.9122, 0.5111], ["O", 0.1639, 0.1949, 0.545], ["N", 0.3014, 0.622, 0.8223], ["O", 0.4706, 0.7991, 0.8218], ["N", 0.012, 0.6687, 0.8856], ["N", 0.5144, 0.4839, 0.5373], ["Al", 0.6119, 0.566, 0.5053], ["Al", 0.856, 0.766, 0.7166], ["O", 0.6461, 0.0556, 0.7035], ["O", 0.9321, 0.4281, 0.7429], ["Al", 0.3774, 0.8637, 0.73], ["O", 0.5419, 0.8576, 0.737], ["Al", 0.9995, 0.8262, 0.8555], ["O", 0.1619, 0.8565, 0.8386], ["O", 0.1194, 0.6263, 0.7452], ["O", 0.327, 0.4589, 0.7464], ["Al", 0.458, 0.6665, 0.7944], ["Al", 0.0006, 0.2914, 0.5753], ["O", 0.3166, 0.5538, 0.5893], ["Al", 0.5655, 0.4614, 0.8457], ["O", 0.7133, 0.0155, 0.8755], ["N", 0.1793, 0.6082, 0.6566], ["Nd", 0.957, 0.0293, 0.7352], ["O", 0.9061, 0.903, 0.6065], ["N", 0.4987, 0.6474, 0.6297], ["O", 0.4981, 0.1523, 0.9002], ["O", 0.1198, 0.3857, 0.601], ["O", 0.9528, 0.9319, 0.8954], ["N", 0.1397, 0.6056, 0.446], ["O", 0.5668, 0.911, 0.6501], ["O", 0.1913, 0.5476, 0.9554], ["Al", 0.4755, 0.5292, 0.5881], ["O", 0.6869, 0.7812, 0.5887], ["Al", 0.4121, 0.2928, 0.9099], ["Al", 0.9565, 0.3439, 0.7002], ["Al", 0.1313, 0.7172, 0.6964], ["O", 0.262, 0.7461, 0.9053], ["O", 0.7485, 0.2489, 0.4845], ["Al", 0.2527, 0.1259, 0.5814], ["O", 0.6331, 0.0946, 0.4446], ["O", 0.579, 0.5057, 0.71], ["O", 0.2665, 0.2235, 0.755], ["N", 0.8648, 0.3902, 0.5744], ["N", 0.7797, 0.5425, 0.9432], ["Al", 0.4381, 0.0563, 0.8599], ["Al", 0.6176, 0.2162, 0.8023], ["O", 0.1374, 0.0521, 0.7052], ["O", 0.1186, 0.3555, 0.695], ["O", 0.7662, 0.2422, 0.9078], ["N", 0.5421, 0.5283, 0.7926], ["Al", 0.7066, 0.182, 0.7299], ["O", 0.2897, 0.9618, 0.7694], ["Al", 0.3042, 0.4854, 0.8535], ["N", 0.5687, 0.5824, 0.4504], ["O", 0.0876, 0.0966, 0.4587], ["Al", 0.1918, 0.9956, 0.8115], ["O", 0.9079, 0.7513, 0.5211], ["O", 0.4557, 0.9567, 0.4713], ["Al", 0.2005, 0.1107, 0.8983], ["O", 0.3121, 0.0025, 0.5497], ["O", 0.7831, 0.8931, 0.7381], ["Al", 0.437, 0.2836, 0.6345], ["O", 0.9186, 0.9296, 0.4588], ["O", 0.7592, 0.7781, 0.6725], ["Al", 0.3312, 0.8762, 0.9262], ["Al", 0.6589, 0.1302, 0.9202], ["Al", 0.06, 0.1401, 0.51], ["O", 0.9482, 0.1661, 0.6044], ["O", 0.2331, 0.0021, 0.9395], ["Al", 0.831, 0.3737, 0.927], ["Al", 0.1141, 0.4573, 0.6521], ["Al", 0.1038, 0.317, 0.9065], ["O", 0.6123, 0.174, 0.9729], ["O", 0.9619, 0.5269, 0.814], ["Al", 0.8132, 0.7867, 0.6214], ["N", 0.5942, 0.2901, 0.7514], ["O", 0.7634, 0.5191, 0.5086], ["O", 0.6698, 0.3429, 0.8304], ["O", 0.1238, 0.8085, 0.5645], ["O", 0.2279, 0.4358, 0.5186], ["Al", 0.866, 0.6232, 0.4863], ["O", 0.5168, 0.4144, 0.6236], ["N", 0.8174, 0.6823, 0.4363], ["Al", 0.2757, 0.0859, 0.7336], ["O", 0.0788, 0.5822, 0.5461], ["O", 0.2477, 0.8264, 0.6921], ["O", 0.4088, 0.3866, 0.4477], ["Al", 0.3182, 0.7803, 0.8491], ["O", 0.9606, 0.4047, 0.8972], ["Al", 0.6555, 0.8899, 0.6997], ["Al", 0.0053, 0.0184, 0.5952], ["Al", 0.0059, 0.7124, 0.5651], ["Al", 0.6616, 0.8396, 0.5397], ["Al", 0.2268, 0.9744, 0.6682], ["Al", 0.5225, 0.8069, 0.6109], ["Al", 0.7983, 0.917, 0.9078], ["Al", 0.5862, 0.5277, 0.6578], ["O", 0.8514, 0.6449, 0.7488], ["O", 0.7367, 0.0028, 0.9493], ["O", 0.536, 0.1287, 0.5236], ["O", 0.6206, 0.5791, 0.8756], ["O", 0.4411, 0.3402, 0.9621], ["O", 0.5332, 0.0865, 0.8182], ["Al", 0.1187, 0.5277, 0.4962], ["O", 0.7516, 0.1242, 0.7832], ["Al", 0.6743, 0.1089, 0.4997]]}, "definitions": "The barrier for holes is the channel's valence edge less the insulator's, and that for electrons is the insulator's conduction edge less the channel's. By our own rule, the glass's valence edge passes over one filled level for every 20 anions, which in oxides usually puts it 0.2 to 0.7 eV under the highest, and with nitrogen can put it further. Its conduction edge passes over up to as many empty levels that are spread over fewer than ten atoms.", "run_times": ["r²SCAN and HSE06 on the channel's crystal in our DFT code (8 atoms): 40 s on 16 vCPUs (AMD EPYC).", "melt, quench and vibrations of the glass with PET-MAD, 6 runs (123 atoms): 3,201 to 4,872 s each on 4 vCPUs (AMD EPYC).", "r²SCAN relaxation of the glass in our DFT code, 6 runs (123 atoms): 141 to 257 s each on 16 vCPUs (AMD EPYC, Intel Xeon).", "levels of the glass in our DFT code, once with HSE06 and twice with dielectric-dependent PBE0, 6 runs (123 atoms): 137 to 252 s each on 16 vCPUs (AMD EPYC, Intel Xeon).", "melt and quench of the insulator on the channel with PET-MAD, 10 runs (247 atoms): 1,049 to 2,420 s each on 16 vCPUs (AMD EPYC).", "r²SCAN relaxation of the stack in our DFT code, 10 runs (247 atoms): 175 to 553 s each on 16 vCPUs (AMD EPYC, Intel Xeon)."]}